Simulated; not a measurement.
{"formula": "NaAgSr2Cl6", "space_group": "R3", "property": "orbital make-up of the electronic states", "method": {"name": "r²SCAN+rVV10, with Löwdin's projections of the states", "program": "our DFT code", "known_error": "In our tests on 61 crystals, our DFT code and VASP agreed within 0.05 eV on a centre and 1 point on a share nine times in ten, but another choice of orbitals often changes a share by 10 to 60% of itself, and typically moves a centre by 0.1 eV, or by 0.3 for an early metal's d and 0.7 for a metal's p."}, "notes": ["Our DFT code projects the states on free atoms' orbitals, made orthogonal by Löwdin's method, and our own script averages over energy, so counts and shares are approximate.", "A shell's centre is the mean energy of the middle 80% of its filled states, over all its element's atoms, and its marks are the means around their 10% and 90% points. Its count includes its share of the bonds, so a formally empty shell has one too.", "Energies are from the valence-band top, and states are counted down to −12 eV, or −17 for Cl 3p. A shell may have gaps between its marks, so its centre is a mean and needn't be a level. Weight in a distant band can pull a mark far out, and the centre too.", "The shares of the highest filled and the lowest empty state are means over any states that are degenerate with them. Those within 0.3 eV can differ, since a flatter band nearby can outweigh that state.", "The empty d shell of Sr is projected on for the shares, and not for the counts.", "The d shell of Sr is wide enough to take in part of the neighbours' states, so its weight in the filled states can be too high.", "The remaining notes are on the crystal's structure and ground state.", "r²SCAN+rVV10 puts Cu's and Ag's filled d levels too high, so such a compound's gap is typically 1 to 2 eV too narrow, and can close."], "caution": "Some of these results are doubtful; see the notes after them.", "structure": {"cell": {"a": 7.106, "c": 18.941}, "sites": [["Na", "3a", 0, 0, 0], ["Ag", "3a", 0, 0, 0.4985], ["Sr", "3a", 0, 0, 0.2018], ["Sr", "3a", 0, 0, 0.7005], ["Cl", "9b", 0.0238, 0.709, 0.5972], ["Cl", "9b", 0.0235, 0.3143, 0.0973]], "relaxed_in": "r²SCAN+rVV10", "starting_structure": "a calculated one from the Alexandria database"}, "values": {"filled_shells": {"Ag 4d": {"electrons_per_atom": 9.9, "centre_eV": -1.32, "lower_mark_eV": -3.0, "upper_mark_eV": -0.1}, "Cl 3p": {"electrons_per_atom": 5.8, "centre_eV": -2.28, "lower_mark_eV": -3.2, "upper_mark_eV": -1.2}}, "shares_within_0.3_eV_of_the_valence_band_top_percent": {"Ag 4d": 56, "Cl 3p": 41, "Sr 4d": 1, "the rest": 2}, "shares_within_0.3_eV_of_the_conduction_band_bottom_percent": {"Cl 3p": 5, "Sr 4d": 1, "the rest": 94}, "shares_of_the_highest_filled_state_percent": {"Ag 4d": 54, "Cl 3p": 45, "Sr 4d": 1, "the rest": 1}, "shares_of_the_lowest_empty_state_percent": {"Cl 3p": 2, "Sr 4d": 1, "the rest": 97}}, "ground_state": {"method": "r²SCAN+rVV10", "program": "our DFT code", "energy_above_hull_meV_per_atom": 63, "magnetic_order": "none"}, "notes_on_the_results": {"notes": ["The rest of the states lies in shells that aren't named, such as most elements' outer s, or in no orbital, as between the atoms. At the conduction-band bottom it is so large that the named shells are a poor description. Most metals' empty p shells aren't projected on, so their neighbours' counts and shares take in part of that weight."]}, "run_times": {"this_property": ["Our DFT code, r²SCAN+rVV10 single point with density of states, 2 runs (10 atoms, 5×5×5 k-mesh, 10×10×10 k-mesh for the density of states): 19 to 52 s each on 16 vCPUs.", "Of these, the runs added for the analysis of the shells (methods run: r²SCAN+rVV10) used 14 vCPU-minutes.", "Of these, the runs added for the analysis of the band edges (methods run: r²SCAN+rVV10) used 5.1 vCPU-minutes.", "A calculation may also rest on runs that weren't added for it."]}}